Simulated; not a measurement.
{"formula": "Ti6O", "space_group": "P-31c", "property": "dilute substitutional solute", "of": {"solute": "Co"}, "method": {"name": "r²SCAN supercell, relaxed in a fixed cell and corrected for its strain", "program": "dft", "known_error": "In pure non-magnetic metals, plain r²SCAN missed 22 measured heats of solution by 0.13 eV on average and up to 0.5, 32 changes of volume by 0.6 Å³ and up to 3.8, with transition metals' the worst, and 18 bindings with a vacancy by 0.07 eV and up to 0.2, and all three heats at saturation were 0.3 to 0.7 eV too high; no compound was checked."}, "notes": ["One atom of Co took the place of one of Ti or O in a supercell of 56 atoms that repeats every 9.4 Å, and the atoms were relaxed in the fixed cell. Each of two unlike sites was calculated.", "No site between the atoms was calculated. Each relaxation kept its starting symmetry, so a lower form with less would have been missed. Zero-point motion and the entropy of vibrations are left out."], "structure": {"cell": {"a": 5.103, "c": 9.444}, "sites": [["Ti", "12i", -0.005, 0.3316, 0.619], ["O", "2c", "1/3", "2/3", 0.25]], "relaxed_in": "r²SCAN", "starting_structure": "a measured one from the Crystallography Open Database"}, "values": {"replaces": "Ti", "heat_of_solution_from_its_element_eV": 1.13, "chemical_potential_of_the_replaced_atom_for_that_heat_from_its_element_eV": -0.03, "heat_of_solution_at_saturation_eV": 1.92, "change_of_volume_Å3_per_solute_atom": -3.4, "solute_moment_μB": 1.5}, "ground_state": {"method": "r²SCAN", "program": "dft", "energy_above_hull_meV_per_atom": 0, "magnetic_order": "none"}, "notes_on_the_results": {"notes": ["Its heat of solution on Ti is 1.13 eV, counted from ferromagnetic fcc Co (space group Fm-3m, lower in r²SCAN than its usual form). That is for the growth of the host that favours the solute most, with a chemical potential, counted from the element at 0 K, of −0.03 eV for Ti, in equilibrium with solid Ti₃O from our own calculations. It would be 1.78 eV on O, in the growth that favours each. So those differences aren't site preferences. In a growth in which the host is poorest in Ti, the Co prefers the site of Ti to that of O by 0.81 eV. In a growth in which the host is poorest in O, the Co prefers the site of Ti to that of O by 0.62 eV. At saturation the heat on Ti is 1.92 eV, with chemical potentials, counted from the elements at 0 K, of −0.79 eV for Co and −0.03 eV for Ti, in equilibrium with solid Ti₃O from our own calculations and solid TiCo from the Materials Project. That heat depends on how stable solid Ti₃O really is, for which only a predicted structure was used. The higher that is, the less dissolves. r²SCAN puts the magnetic metal Co too low in energy beside many of its compounds, so a heat that is counted from it may be some tenths of an eV too high, above all where the solute loses its moment.", "Relaxing moves the nearest atom, O, by 0.15 Å outwards. By the cell's stress and the host's bulk modulus, each atom of Co would shrink the crystal by 3.4 Å³, or 22% of a mean atom's volume. The Co has a moment of 1.54 μB. A real solute's may fluctuate or be screened, which this calculation can't show, and its size and heat depend on it. The cell has a net moment of 1.63 μB, along the solute's. The host's largest moments, up to 0.12 μB, are on 1 Ti at 2.8 Å and 1 Ti at 2.9 Å from the solute's site."]}, "run_times": {"this_property": ["Choice of a supercell: 2 s on 16 vCPUs (AMD EPYC).", "r²SCAN single point (14 atoms, 864 k-points): 42 s on 4 vCPUs (Intel Xeon 6975P-C).", "r²SCAN single point, 5 runs: from 12 s (14 atoms, 864 k-points) to 3.0 min (56 atoms, 6×6×6 k-mesh) on 16 vCPUs (AMD EPYC), summing to 8.2 min.", "r²SCAN single point (56 atoms, 6×6×6 k-mesh, spin-polarised): 8.7 min on 32 vCPUs (AMD EPYC).", "r²SCAN relaxation in a fixed cell, 7 runs (56 atoms, 3×3×3 k-mesh): from 93 s (7 steps) to 8.2 min (11 steps) on 16 vCPUs (AMD EPYC), summing to 27 min.", "Together these used 14 vCPU-hours.", "Its runs, timed or not, include those on the perfect crystal, but not any shared ones behind its elements' energies and its competing phases."]}}